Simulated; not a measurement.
{"formula": "YCoSi2", "space_group": "Cmcm", "property": "shifts of the vibrations at Γ with pressure", "method": {"name": "harmonic modes at Γ, from force constants by perturbation theory in r²SCAN, in cells with 2% less and more volume, with the shape and atoms relaxed", "program": "The DFT code, with our own scripts for the modes and their slopes", "known_error": "In our only test on a metal, Sb, the slope was nearly twice the measured one, while in 14 insulators without moments, half of 62 measured slopes, all under 10 cm⁻¹ per GPa, were met within 0.4."}, "notes": ["A Grüneisen parameter is −d ln ν/d ln V, and a slope is that times the frequency over the bulk modulus, both at zero pressure and 0 K.", "In our tests, two codes' Grüneisen parameters differed by up to 0.15 for lines above 170 cm⁻¹, and mostly by up to 0.4 for those from 90 to 150, and none under 90 was compared. For a line near 90 cm⁻¹ that pressure softens fast, they were −5.9 and −4.4.", "In our tests on 20 non-magnetic metals in r²SCAN, 1.5 times the k-points along each axis changed the highest line's Grüneisen parameter by 3% or less in 18, and by 10 and 14% in the other two.", "The k-points can move a metal's low modes far: in our tests a denser mesh raised one by half in one metal, and made a large imaginary one real in another."], "caution": "Some of these results are doubtful; see the notes after them.", "structure": {"cell": {"a": 4.024, "b": 16.178, "c": 3.958}, "sites": [["Y", "4c", 0, 0.1085, 0.25], ["Co", "4c", 0, 0.3205, 0.25], ["Si", "4c", 0, 0.4567, 0.25], ["Si", "4c", 0, 0.7501, 0.25]], "relaxed_in": "r²SCAN", "starting_structure": "a calculated one from the Materials Project"}, "values": {"highest_mode_slope_cm-1_per_GPa": 5.5, "highest_mode_gruneisen_parameter": 1.73, "least_gruneisen_parameter_of_modes_from_50_cm-1": 1.1, "modes": [{"frequency_cm-1": 94, "symmetry": "B1g", "allowed_in": "Raman", "gruneisen_parameter": 2.1, "slope_cm-1_per_GPa": 1.5, "kinetic_energy_and_motion": "Co 66%, Si 32%"}, {"frequency_cm-1": 105, "symmetry": "B3g", "allowed_in": "Raman", "gruneisen_parameter": 1.1, "slope_cm-1_per_GPa": 0.9, "kinetic_energy_and_motion": "Co 65%, Si 30%"}, {"frequency_cm-1": 120, "symmetry": "B1g", "allowed_in": "Raman", "gruneisen_parameter": 2.3, "slope_cm-1_per_GPa": 2.1, "kinetic_energy_and_motion": "Y 78%, Si 19%"}, {"frequency_cm-1": 135, "symmetry": "B3g", "allowed_in": "Raman", "gruneisen_parameter": 1.8, "slope_cm-1_per_GPa": 1.9, "kinetic_energy_and_motion": "Y 92%"}, {"frequency_cm-1": 138, "symmetry": "B3u", "allowed_in": "infrared", "gruneisen_parameter": 1.4, "slope_cm-1_per_GPa": 1.4, "kinetic_energy_and_motion": "Co 43%, Y 31%, Si 26%"}, {"frequency_cm-1": 139, "symmetry": "B1u", "allowed_in": "infrared", "gruneisen_parameter": 1.2, "slope_cm-1_per_GPa": 1.2, "kinetic_energy_and_motion": "Co 43%, Y 29%, Si 28%"}, {"frequency_cm-1": 148, "symmetry": "Ag", "allowed_in": "Raman", "gruneisen_parameter": 2.2, "slope_cm-1_per_GPa": 2.5, "kinetic_energy_and_motion": "Y 100%"}, {"frequency_cm-1": 173, "symmetry": "B2u", "allowed_in": "infrared", "gruneisen_parameter": 1.48, "slope_cm-1_per_GPa": 2.0, "kinetic_energy_and_motion": "Y 54%, Co 33%"}, {"frequency_cm-1": 234, "symmetry": "B1g", "allowed_in": "Raman", "gruneisen_parameter": 1.34, "slope_cm-1_per_GPa": 2.4, "kinetic_energy_and_motion": "Si 81%, Y 18%"}, {"frequency_cm-1": 236, "symmetry": "B1u", "allowed_in": "infrared", "gruneisen_parameter": 1.58, "slope_cm-1_per_GPa": 2.9, "kinetic_energy_and_motion": "Si 73%, Y 27%"}, {"frequency_cm-1": 248, "symmetry": "Ag", "allowed_in": "Raman", "gruneisen_parameter": 1.28, "slope_cm-1_per_GPa": 2.4, "kinetic_energy_and_motion": "Co 85%, Si 15%"}, {"frequency_cm-1": 251, "symmetry": "B3u", "allowed_in": "infrared", "gruneisen_parameter": 1.65, "slope_cm-1_per_GPa": 3.2, "kinetic_energy_and_motion": "Si 75%, Y 25%"}, {"frequency_cm-1": 303, "symmetry": "B2u", "allowed_in": "infrared", "gruneisen_parameter": 1.13, "slope_cm-1_per_GPa": 2.6, "kinetic_energy_and_motion": "Si 98%; stretches Co–Si"}, {"frequency_cm-1": 311, "symmetry": "B3u", "allowed_in": "infrared", "gruneisen_parameter": 2.09, "slope_cm-1_per_GPa": 5.0, "kinetic_energy_and_motion": "Si 72%, Co 28%; stretches Co–Si"}, {"frequency_cm-1": 316, "symmetry": "Ag", "allowed_in": "Raman", "gruneisen_parameter": 1.31, "slope_cm-1_per_GPa": 3.2, "kinetic_energy_and_motion": "Si 100%; stretches Co–Si"}, {"frequency_cm-1": 337, "symmetry": "B1u", "allowed_in": "infrared", "gruneisen_parameter": 1.24, "slope_cm-1_per_GPa": 3.2, "kinetic_energy_and_motion": "Si 72%, Co 28%; stretches Co–Si"}, {"frequency_cm-1": 349, "symmetry": "B1g", "allowed_in": "Raman", "gruneisen_parameter": 2.12, "slope_cm-1_per_GPa": 5.7, "kinetic_energy_and_motion": "Si 68%, Co 30%; stretches Co–Si"}, {"frequency_cm-1": 371, "symmetry": "B3g", "allowed_in": "Raman", "gruneisen_parameter": 1.73, "slope_cm-1_per_GPa": 4.9, "kinetic_energy_and_motion": "Si 78%, Co 19%; stretches Co–Si"}, {"frequency_cm-1": 374, "symmetry": "B3g", "allowed_in": "Raman", "gruneisen_parameter": 2.11, "slope_cm-1_per_GPa": 6.0, "kinetic_energy_and_motion": "Si 89%"}, {"frequency_cm-1": 380, "symmetry": "B2u", "allowed_in": "infrared", "gruneisen_parameter": 1.48, "slope_cm-1_per_GPa": 4.3, "kinetic_energy_and_motion": "Si 60%, Co 39%; stretches Co–Si"}, {"frequency_cm-1": 418, "symmetry": "Ag", "allowed_in": "Raman", "gruneisen_parameter": 1.73, "slope_cm-1_per_GPa": 5.5, "kinetic_energy_and_motion": "Si 85%; stretches Co–Si"}], "bulk_modulus_GPa": 131, "percent_change_of_axes_for_1_percent_of_volume": {"a": 0.45, "b": 0.26, "c": 0.29}}, "ground_state": {"method": "r²SCAN", "program": "dft", "energy_above_hull_meV_per_atom": 0, "magnetic_order": "none"}, "notes_on_the_results": {"notes": ["If it's really a metal, free electrons largely hide the infrared lines.", "A separate calculation of its harmonic spectrum, by frozen waves, found no imaginary mode at its own wavevectors."]}, "run_times": {"this_property": ["r²SCAN relaxation in a fixed cell, 8 runs (8 atoms, 672 k-points): from 11 s (1 step) to 16 s (4 steps) on 16 vCPUs (AMD EPYC), summing to 1.8 min.", "r²SCAN DFPT Γ-point phonons with their ground state, 3 runs (8 atoms, 672 k-points): 8.8 to 9.8 min each on 16 vCPUs (AMD EPYC), summing to 28 min.", "Together these used 8.0 vCPU-hours."]}}